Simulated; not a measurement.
{"formula": "LaP5O14", "space_group": "P2_1/c", "property": "band gap", "method": {"name": "HSE06, without phonons or spin–orbit coupling, but for the values that name the coupling", "program": "dft"}, "structure": {"cell": {"a": 8.828, "b": 9.157, "c": 13.162, "beta": 90.67}, "sites": [["La", "4e", 0.2233, 0.1896, 0.0016], ["P", "4e", 0.0102, 0.5081, 0.7071], ["P", "4e", 0.1874, 0.7485, 0.4996], ["P", "4e", 0.2528, 0.5481, 0.1639], ["P", "4e", 0.2767, 0.5521, 0.8376], ["P", "4e", 0.4919, 0.0025, 0.8226], ["O", "4e", 0.0351, 0.6844, 0.992], ["O", "4e", 0.0824, 0.1187, 0.8466], ["O", "4e", 0.0866, 0.1125, 0.1539], ["O", "4e", 0.0882, 0.5665, 0.2043], ["O", "4e", 0.1328, 0.5989, 0.7741], ["O", "4e", 0.211, 0.589, 0.498], ["O", "4e", 0.27, 0.0935, 0.3831], ["O", "4e", 0.2747, 0.6915, 0.1007], ["O", "4e", 0.2824, 0.0877, 0.6087], ["O", "4e", 0.2971, 0.682, 0.9139], ["O", "4e", 0.3605, 0.5793, 0.2563], ["O", "4e", 0.4144, 0.582, 0.767], ["O", "4e", 0.4171, 0.1143, 0.1295], ["O", "4e", 0.4236, 0.1207, 0.883]], "relaxed_in": "r²SCAN", "starting_structure": "a calculated one from the Materials Project"}, "values": {"band_gap_eV": 7.57, "gap_type": "direct", "valence_top_at": "Γ", "conduction_bottom_at": "Γ", "least_direct_gap_eV": 7.57, "band_gap_with_spin_orbit_eV": 7.48}, "ground_state": {"method": "r²SCAN", "program": "dft", "energy_above_hull_meV_per_atom": 0, "band_gap_eV": 6.04, "magnetic_order": "none"}, "notes_on_the_results": {"notes": ["The gap with spin–orbit coupling is HSE06's, less the 0.09 eV that the coupling takes from the gap in r²SCAN on this structure."], "on_the_method": {"known_error": "In our tests on 19 crystals other than halides to which it gave over 6 eV, HSE06 missed the measured gap, mostly an edge of absorption, by 0.65 eV on average, and was usually too narrow."}}, "run_times": {"this_property": ["HSE06 single point with band energies (80 atoms, 6 k-points, bands at 6 k-points): 87 s on 32 vCPUs (AMD EPYC).", "r²SCAN+SOC single point with band energies (80 atoms, 12 k-points, with a search for the band edges over many further k-points): 1.9 min on 16 vCPUs (AMD EPYC).", "Together these used 76 vCPU-minutes.", "Of these, the runs added for a study of the band edges with spin–orbit coupling (methods run: r²SCAN+SOC) used 30 vCPU-minutes.", "A calculation may also rest on runs that weren't added for it."]}}